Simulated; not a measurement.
{"formula": "Y2Si2O7", "space_group": "C2/m", "property": "point defect", "of": {"defect": "N on O's site", "site": ["O", "2c", 0, 0, 0.5]}, "method": {"name": "r²SCAN supercell at one k-point, searched from several starting structures in PBEsol, relaxed in VASP, given its energies by single points in our DFT code, corrected for its size, and set against HSE06's band edges", "program": "VASP 6.6.1 for the supercells' structures, with our DFT code for their energies, our DFT code for the band edges and the permittivity, and pydefect 0.10.1 for the correction", "known_error": "Twenty-four acceptors' levels were 0.26 eV from measured ones on average, and mostly too deep; formation energies were 0.5 eV off for Schottky and Frenkel pairs, nearly all in halides, and a like calculation of neutral oxygen vacancies was 0.8 eV off. All those tests but the oxygen vacancies' had VASP's energies for the supercells, and not our DFT code's. The cells weren't relaxed again in our DFT code, which would usually change the energies only slightly. A capture's relaxation and emission peak are more sensitive to that."}, "notes": ["Charges from +1 to −1 were calculated, in a supercell of 66 atoms whose images lie 9.5 Å apart. There, at one mean-value k-point, away from Γ, VASP relaxed nine defect structures with PBEsol, and then, with r²SCAN, the best at each charge that the defect held. A relaxation stops, often at its first step in the second functional, once it is predicted to gain under 4 meV more in the first or 8 meV in the second, and that gain is counted. One that runs out of steps may have up to 50 meV left. The size correction (after Kumagai and Oba) uses a static permittivity of 8.1 to 9.4 by axis. Of three sites it is on the one that is lowest at a charge of −1, by 0.38 and 0.53 eV in PBEsol. Its other charges were started only there, and on another site its levels may differ.", "Each charge's spin was chosen in PBEsol, at a k-point that splits degenerate levels, so a higher one may be the true one. Only the nearest neighbours are listed, so longer bonds may be left out. HSE06 often makes so wide a gap too narrow, by a few tenths of an eV or, in the widest, by over 2 eV, so levels may lie further from one edge or both than is given, and one just inside the true gap may be missed. The edges' error also passes into the formation energies of charged states, and of those with a shallow or localised carrier.", "The remaining notes are on the crystal's structure and ground state.", "The gap in r²SCAN is typically 20 to 30% too narrow, by our tests."], "values": {"host_band_gap_eV": 6.59, "stable_charges": [1, 0, -1], "transition_levels": [{"charges": "+1/0", "above_valence_band_eV": 1.44, "below_conduction_band_eV": 5.15}, {"charges": "0/-1", "above_valence_band_eV": 2.82, "below_conduction_band_eV": 3.77}], "formation_energy_with_fermi_level_at_valence_band_top_eV": {"+1": null, "0": 2.32, "-1": 5.14}, "formation_energy_with_fermi_level_in_mid_gap_eV": 1.85, "growth_for_these_energies": {"favours_the_defect": "most", "chemical_potentials_from_elements_at_0_K_eV": {"N": -1.03, "O": -3.85}, "in_equilibrium_with": ["N₂ gas at 1000 K and 1 bar", "solid Y₂SiO₅ from the Materials Project", "solid Si₂ON₂ from the Materials Project"]}, "unpaired_electrons": {"+1": null, "0": 1, "-1": 0}, "capture_of_a_carrier": {"charge_before": 0, "captures": "electron", "zero_phonon_line_eV": 3.77, "relaxation_energy_eV": null, "mean_phonon_energy_meV": null, "huang_rhys_factor": null, "classical_barrier_to_nonradiative_capture_eV": null, "emission_peak_if_radiative_eV": null, "emission_width_at_300_K_eV": null}}, "structure": {"cell": {"a": 6.884, "b": 8.992, "c": 4.732, "beta": 101.8}, "sites": [["Y", "4g", 0, 0.3065, 0], ["Si", "4i", 0.2179, 0, 0.4128], ["O", "2c", 0, 0, 0.5], ["O", "4i", 0.3798, 0, 0.7144], ["O", "8j", 0.2357, 0.1489, 0.2224]], "relaxed_in": "r²SCAN", "starting_structure": "a measured one from the Crystallography Open Database"}, "ground_state": {"method": "r²SCAN", "program": "our DFT code", "energy_above_hull_meV_per_atom": 0, "magnetic_order": "none"}, "notes_on_the_results": {"notes": ["Aligned by the mean electrostatic potential, HSE06's valence-band top lies 0.82 eV below r²SCAN's, and its conduction-band bottom 0.33 eV above r²SCAN's, whose gap is 5.44 eV with the supercell's settings. Unless it is said below, a deep level stays put while those edges move, so its depth changes by that edge's shift.", "The formation energies and levels are from single points in our DFT code with r²SCAN, at the same k-point, on the structures that VASP relaxed: the perfect cell's and the defect's at charges of +1, 0 and −1. The elements' energies are our DFT code's too, as the chemical potentials are. The structures, the spins, the orbitals that decide which states count and the relaxation that follows a capture are VASP's. So are r²SCAN's own gap and band edges above.", "At a charge of −1, it has 2 Si at 1.63 Å, where O had 2 Si at 1.64 Å. At a charge of 0, with one unpaired electron and 71% of the atoms' spin on one N, it has 2 Si at 1.69 Å, where O had 2 Si at 1.64 Å. At a charge of +1, with two unpaired electrons and 69% of the atoms' spin on one N, it has 2 Si at 1.79 Å, where O had 2 Si at 1.64 Å.", "At a charge of 0 the defect can capture an electron from the conduction-band bottom, which frees 3.77 eV. The energy that the atoms then give to phonons is too sensitive to the small forces that were left on the initial structure, so it isn't given, and nor is what follows from it. Any error in HSE06's gap passes into these energies.", "N₂ and O₂ are taken as no richer than at 1000 K and 1 bar, and all else is at 0 K. With the Fermi level less than 1.45 eV below the conduction-band bottom its energy is below zero, so it would form until it had pushed the Fermi level back.", "With two or more holes, this defect may have a lower structure than the search found, since the atoms around it can then bond or move in more ways than were tried. So the values that this is likeliest to change aren't given, and the others are for the structures that were found."]}, "run_times": {"this_property": ["Our DFT code, r²SCAN single point, 5 runs: from 4 s (11 atoms, 75 k-points) to 4.0 min (66 atoms, 1 k-point, spin-polarised) on 4 vCPUs, summing to 5.1 min.", "Our DFT code, HSE06 single point with band energies (11 atoms, 36 k-points, bands at 2 k-points): 18 s on 16 vCPUs (AMD EPYC).", "Our DFT code, r²SCAN single point with band energies (11 atoms, 150 k-points, bands at 4 k-points): 4 s on 4 vCPUs (AMD EPYC).", "Our DFT code, r²SCAN DFPT Γ-point phonons, permittivity and Born charges with their ground state (11 atoms, 75 k-points, 75-point k-mesh for the density and further k-points of its own for the field's response): 20 s on 16 vCPUs (AMD EPYC).", "pydefect, finite-size charge corrections, 11 runs: 2 to 4 s each on 4 vCPUs (AMD EPYC), summing to 28 s.", "Its runs, timed or not, include those on the perfect crystal, and any on an element, but not those behind its hull of competing phases."]}}